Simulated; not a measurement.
{"formula": "Sr2CoScO6", "space_group": "C2/m", "property": "band gap", "method": {"name": "HSE06, without phonons or spin–orbit coupling", "program": "dft", "known_error": "In our tests on 44 magnetic insulators of 3d metals, HSE06 missed the measured gap, mostly an edge of absorption, by 0.7 eV on average, and was usually too wide."}, "notes": ["The least direct gap is taken within one spin.", "HSE06 can hold up moments and open a false gap in a compound that is really a metal, as many with one d electron or a mixed valence are.", "Coordinates of k are in the reciprocal axes of the conventional cell.", "The remaining notes are on the crystal's structure and ground state.", "r²SCAN+U can choose the wrong magnetic order, or give one to a crystal that really has none.", "With a U, an order of the d orbitals can distort a crystal far more than it really does."], "caution": "Some of these results are doubtful; see the notes after them.", "structure": {"cell": {"a": 9.575, "b": 5.515, "c": 9.579, "beta": 109.6}, "sites": [["Sr", "4i", 0.1255, 0, 0.3728], ["Sr", "4i", 0.3752, 0, 0.1231], ["Co", "2a", 0, 0, 0], ["Co", "2d", 0, 0.5, 0.5], ["Sc", "4i", 0.2511, 0, 0.7528], ["O", "4i", 0.1172, 0, 0.8795], ["O", "4i", 0.3792, 0, 0.6169], ["O", "8j", 0.1168, 0.2652, 0.618], ["O", "8j", 0.1197, 0.2381, 0.1192]], "relaxed_in": "r²SCAN+U (U = 2.3 eV on Co)", "starting_structure": "a calculated one from the Alexandria database"}, "values": {"band_gap_eV": 0.77, "gap_type": "indirect", "valence_top_at": "Γ", "conduction_bottom_at": "zone-boundary point k = (1, 0, 0)", "least_direct_gap_eV": 0.85, "least_direct_gap_at": "zone-boundary point k = (1, 0, 0)", "sizes_of_the_largest_moments_within_atomic_spheres_μB": {"Co": 1.78}}, "ground_state": {"method": "r²SCAN+U", "program": "dft", "energy_above_hull_meV_per_atom": 46, "band_gap_eV": 0.0, "magnetic_order": "ferromagnetic", "kind_of_order_is_decided_in_this_method": false}, "notes_on_the_results": {"notes": ["Those differ slightly, which adds to the error of any difference between the runs, and can by itself fail a check.", "Both edges belong to the minority spin.", "The moments change markedly in HSE06: one on Co is 1.78 μB, against 0.90 μB in r²SCAN+U.", "The structure was relaxed as a metal's, since r²SCAN+U leaves it no gap.", "The remaining notes are on the crystal's structure and ground state.", "The crystal's structure is within 0.1 Å of space group Fm-3m.", "The crystal's relaxation began in space group Fm-3m with 10 atoms in the primitive cell, and didn't keep that symmetry.", "The magnetic order is undecided, since an order that lay near or below parallel spins in rougher runs has no final run on this structure.", "The crystal comes out as a metal with its U, which suits insulators: a U favours moments, and an order of charges or orbitals that would open a gap can be missed."]}, "run_times": {"this_property": ["HSE06 single point with band energies, 2 runs (20 atoms, 64 k-points, spin-polarised): 17 min (bands at 13 k-points) and 18 min (bands at 5 k-points) on 16 vCPUs.", "PBEsol+U single point, 6 runs (20 atoms, 15 k-points, spin-polarised): 11 to 24 s each on 4 vCPUs (Intel Xeon), summing to 1.9 min.", "PBEsol+U search for the lowest filling of the orbitals (20 atoms, 15 k-points, spin-polarised, light settings): 4.2 min on 4 vCPUs (Intel Xeon).", "HSE06 single point with band energies (20 atoms, 64 k-points, bands at 13 k-points, spin-polarised): 6.6 min on 16 vCPUs (Intel Xeon).", "Together these used 12 vCPU-hours."]}}